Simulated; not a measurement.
{"formula": "La5Au2C2", "space_group": "Pbam", "property": "electric field gradients and quadrupole couplings", "method": {"name": "r²SCAN", "program": "dft", "known_error": "These runs use the DFT code's usual PAW data, as the ground state did."}, "notes": ["The gradients are for atoms at rest. Vzz is the tensor's principal value of largest size. A coupling is the size of eQVzz/h, for the isotope's tabulated quadrupole moment Q (Stone, IAEA, INDC(NDS)-0833, 2021). A site's number counts its element's sites in the structure's order.", "Spin–orbit coupling is left out, which can move the gradients at and beside Au. In our tests it moved some heavy elements' by next to nothing, and Bi's in Bi₂Se₃ by over half.", "At La1, La2, La3 and C, a coarser mesh of k-points may change the gradient by up to a quarter, or by 0.04 × 10²¹ V/m² where it is small.", "The gradients are those of the magnetic state, whose order, uneven filling of the orbitals or slight distortion can give a site a gradient or an asymmetry that the structure's symmetry forbids. Where it makes a site's atoms differ, the largest is given. An NQR line leaves out the hyperfine field of that order, which would split it.", "The remaining notes are on the crystal's structure and ground state.", "r²SCAN can give a metal moments that are too large, or that the real one lacks, and can choose the wrong order."], "caution": "The crystal's structure or ground state is in some doubt; see the notes after the results.", "structure": {"cell": {"a": 8.831, "b": 13.303, "c": 4.035}, "sites": [["La", "2a", 0, 0, 0], ["La", "4g", 0.168, 0.2957, 0], ["La", "4h", 0.1561, 0.5634, 0.5], ["Au", "4h", 0.0444, 0.8266, 0.5], ["C", "4g", 0.0397, 0.4548, 0]], "relaxed_in": "r²SCAN", "starting_structure": "a guess, made by putting other elements into another crystal's structure, and relaxing or resizing it with learned potentials"}, "values": {"sites": {"La1": {"Vzz_1e21_V_per_m2": 18.7, "asymmetry": 0.24, "isotope": "139La", "quadrupole_coupling_size_MHz": 93.4, "highest_NQR_line_MHz": 19.9}, "La2": {"Vzz_1e21_V_per_m2": -9.94, "asymmetry": 0.73, "isotope": "139La", "quadrupole_coupling_size_MHz": 49.5, "highest_NQR_line_MHz": 10.0}, "La3": {"Vzz_1e21_V_per_m2": -5.21, "asymmetry": 0.66, "isotope": "139La", "quadrupole_coupling_size_MHz": 26.0, "highest_NQR_line_MHz": 5.31}, "Au": {"Vzz_1e21_V_per_m2": 28.6, "asymmetry": 0.67, "Vzz_axis": "along c", "isotope": "197Au", "quadrupole_coupling_size_MHz": 378, "highest_NQR_line_MHz": 203}, "C": {"Vzz_1e21_V_per_m2": -2.74, "asymmetry": 0.48}}}, "ground_state": {"method": "r²SCAN", "program": "dft", "energy_above_hull_meV_per_atom": 0, "magnetic_order": "ferromagnetic", "kind_of_order_is_decided_in_this_method": false}, "notes_on_the_results": {"notes": ["By Löwdin's projections in the DFT code, Au's d orbitals hold 9.57 electrons, and dxy + dx²−y² − (dxz + dyz)/2 − dz² is 0.00, with z along the axis of Vzz. These counts move charge from anions to cations, so they compare only between sites with like neighbours, and to about 0.03 electron. A positive imbalance makes Vzz more positive, but uneven p orbitals, which aren't counted, often outweigh it.", "The gradient at Au is less sure than the known error says. Those of linear gold(I) were 11 to 38% too small, and those of square-planar gold(III) up to 1.9 mm/s off, most of all where the measured one is near zero.", "The remaining notes are on the crystal's structure and ground state.", "The magnetic order is undecided, since the lowest states are too close to rank with confidence."]}, "run_times": {"this_property": ["r²SCAN single point with electric field gradients (18 atoms, 384 k-points, spin-polarised): 4.9 min on 16 vCPUs (Intel Xeon).", "r²SCAN single point with electric field gradients on a coarser k-mesh as a check (18 atoms, 210 k-points, spin-polarised): 2.6 min on 16 vCPUs (Intel Xeon).", "r²SCAN single point (18 atoms, 216 k-points, spin-polarised): 99 s on 16 vCPUs (AMD EPYC).", "Together these used 2.4 vCPU-hours."]}}